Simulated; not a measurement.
{"formula": "Mo2RuSi", "space_group": "Immm", "property": "relaxed structure and formation energy", "method": {"name": "r²SCAN", "program": "dft", "known_error": "On alloys and other crystals with few anions or none in our tests, it missed measured formation enthalpies by 0.05 eV per atom and volumes by 1.5% on average. Its competing phases and elements may have used any of our builds. Put on one zero, their energies agreed within 0.13 meV per atom in nine of ten, but about one magnetic run in fifty ended in another state."}, "notes": ["A learned potential took the relaxation's first steps, and DFT finished it. No distortion of lower symmetry was looked for, except any that an order of spins or orbitals brings, so the crystal may be unstable against one.", "The hull is built from a list of measured and predicted phases of these elements, in the same method. Most of those were relaxed by a learned potential and then loosely by DFT, which in a few left the potential's cell as it was.", "In our tests the cohesive energies of 22 transition metals missed by 0.4 eV per atom on average, and a compound carries its elements' errors in proportion.", "The states at the Fermi level are averaged over about 0.1 eV.", "The formation energy is relative to bcc Mo, hcp Ru and diamond Si.", "Our list of phases has no other structure of this formula, so none was compared."], "values": {"formation_energy_eV_per_atom": -0.262, "energy_above_hull_meV_per_atom": 90, "cohesive_energy_eV_per_atom": 5.82, "band_gap_eV": 0.0, "states_at_fermi_level_per_eV_per_atom": 0.52, "unenhanced_sommerfeld_coefficient_mJ_per_K2_per_mol_of_atoms": 1.23, "density_g_per_cm3": 9.49, "volume_Å3_per_atom": 14.04, "magnetic_order": "none", "dimensions_of_bonding": 3, "is_polar": false, "nearest_neighbours_Å": {"Ru–Si": 2.59, "Mo–Mo": 2.6}, "neighbours": {"Mo": "6 Mo (4 at 2.60 and 2 at 3.11 Å), 4 Si (2 at 2.63 and 2 at 3.04 Å) and 4 Ru (2 at 2.71 and 2 at 2.97 Å)", "Ru": "4 Si at 2.59 Å, 8 Mo (4 at 2.71 and 4 at 2.97 Å) and 2 Ru at 3.11 Å", "Si": "4 Ru at 2.59 Å and 8 Mo (4 at 2.63 and 4 at 3.04 Å)"}, "shortest_distances_of_other_pairs_Å": {"Si–Si": 3.11}, "lowest_mixture_of_other_formulas": [{"formula": "Mo3Si", "space_group": "Pm-3n", "share_of_atoms": 0.5, "formation_energy_eV_per_atom": -0.329, "structure_is_from": "the Materials Project"}, {"formula": "Ru2MoSi", "space_group": "P4/mmm", "share_of_atoms": 0.5, "formation_energy_eV_per_atom": -0.376, "structure_is_from": "Alexandria"}], "energy_above_that_mixture_meV_per_atom": 90}, "structure": {"cell": {"a": 3.113, "b": 4.148, "c": 8.695}, "sites": [["Mo", "4i", 0, 0, 0.2556], ["Ru", "2b", 0, 0.5, 0.5], ["Si", "2d", 0.5, 0, 0.5]], "relaxed_in": "r²SCAN", "before_relaxation": {"source": "a calculated one from the Alexandria database", "space_group": "Immm", "cell": {"a": 3.129, "b": 4.189, "c": 8.746}, "sites": [["Mo", "4i", 0, 0, 0.2572], ["Ru", "2b", 0, 0.5, 0.5], ["Si", "2d", 0.5, 0, 0.5]]}}, "notes_on_the_results": {"notes": ["No lower state came from starting with parallel or opposed spins."]}, "run_times": {"relaxation_and_ground_state": ["The learned potential PET-MAD, first guess at the structure, which DFT may not use (4 atoms): 12 s on 4 vCPUs (AMD EPYC).", "r²SCAN single point, 9 runs: from 5 s (4 atoms, 576 k-points, light settings) to 23 s (8 atoms, 288 k-points, spin-polarised, light settings) on 4 vCPUs (Intel Xeon), summing to 1.9 min.", "r²SCAN relaxation (4 atoms, 648 k-points, 8 steps): 11 s on 4 vCPUs (Intel Xeon).", "r²SCAN relaxation (4 atoms, 3,840 k-points, 6 steps): 10 s on 16 vCPUs (AMD EPYC).", "r²SCAN single point with band energies (4 atoms, 960 k-points, bands at 598 k-points): 16 s on 4 vCPUs (Intel Xeon).", "Together these used 13 vCPU-minutes."]}}